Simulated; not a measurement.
{"material": "amorphous Zr₅₀Bi₂₅Ti₂₅ oxide", "nominal_atomic_percent": {"Bi": 8.7, "O": 65.22, "Ti": 8.7, "Zr": 17.39}, "how_its_cells_were_made": "The learned potential PET-MAD-S 1.6 cooled 6 melts of about 100 atoms (starting temperature 3700 to 4400 K) at 82 to 96 K/ps, with its pressure corrected to DFT's, to 45% of their starting temperature, and then to 300 K in a few ps. VASP, in r²SCAN+rVV10 without spin, then relaxed each glass's atoms and volume at 0 K. Springs kept the hot anions from pairing. So fast a quench leaves more disorder than a real glass has, and the composition may really crystallise or unmix.", "cell": "Number 6 of 6. One cell's values scatter about the glass's.", "atoms_in_the_cell": {"Bi": 8, "O": 64, "Ti": 9, "Zr": 17}, "structure": {"method": "A learned potential's quench, last relaxed in r²SCAN+rVV10 by our DFT code.", "cubic_cell_side_angstrom": 10.927, "positions_angstrom": {"Bi": [[8.61, 10.2, 5.79], [4.57, 4.84, 5.46], [4.46, 10.14, 7.81], [3.19, 10.03, 1.1], [5.38, 7.23, 2.43], [2.11, 1.83, 4.97], [8.31, 2.91, 7.33], [5.01, 2.63, 8.98]], "O": [[8.5, 4.45, 3.87], [9.45, 8.65, 1.11], [7.36, 2.37, 5.43], [3.42, 3.61, 3.22], [8.54, 6.02, 9.07], [6.73, 7.67, 8.9], [10.51, 6.91, 10.53], [6.83, 8.3, 3.6], [2.88, 6.11, 4.08], [1.53, 1.77, 10.7], [1.22, 8.8, 1.43], [6.02, 10.54, 5.32], [8.08, 9.9, 10.04], [0.62, 6.27, 1.93], [1.72, 7.69, 6.77], [0.38, 3.8, 9.36], [6.61, 3.11, 1.78], [4.7, 6.03, 9.49], [10.2, 3.56, 6.59], [2.63, 1.21, 2.21], [1.99, 5.67, 9.7], [8.86, 0.77, 7.53], [9.23, 6.62, 2.89], [6.62, 7.5, 0.51], [2.86, 5.45, 1.14], [10.73, 5.79, 7.91], [0.12, 0.36, 3.14], [5.63, 1.59, 3.69], [5.68, 3.98, 7.23], [1.65, 8.15, 9.4], [10.79, 9.89, 6.05], [4.63, 6.36, 6.9], [9.3, 4.73, 0.49], [7.75, 5.78, 6.62], [9.77, 9.18, 3.61], [3.74, 7.9, 0.46], [0.99, 3.67, 1.57], [10.07, 0.58, 0.6], [7.27, 10.06, 1.61], [0.66, 4.72, 3.97], [2.3, 10.4, 7.61], [9.45, 2.65, 2.22], [2.84, 3.2, 8.78], [5.16, 0.43, 1.37], [4.01, 8.25, 8.61], [6.77, 4.25, 9.73], [1.31, 2.12, 7.0], [6.1, 5.81, 4.27], [0.2, 10.89, 9.02], [2.05, 5.06, 6.67], [4.4, 9.25, 2.74], [4.07, 3.12, 0.29], [8.18, 8.14, 6.08], [8.06, 0.52, 3.52], [9.13, 2.56, 9.61], [3.81, 0.71, 9.23], [10.02, 6.55, 5.55], [7.1, 1.39, 10.46], [0.98, 8.05, 3.99], [6.07, 1.22, 7.54], [2.22, 10.66, 4.79], [5.32, 9.74, 10.05], [9.66, 8.36, 8.34], [3.96, 1.86, 5.92]], "Ti": [[0.74, 3.95, 7.53], [5.74, 1.38, 5.76], [5.21, 7.73, 10.06], [9.21, 6.84, 7.24], [10.59, 7.84, 2.41], [10.21, 5.38, 9.71], [0.68, 9.84, 4.39], [6.5, 10.71, 0.06], [2.23, 4.95, 2.81]], "Zr": [[0.63, 1.67, 1.58], [6.37, 5.68, 8.24], [9.27, 0.57, 9.53], [7.72, 2.62, 3.43], [2.26, 3.86, 10.66], [9.23, 10.47, 2.14], [1.9, 1.2, 8.73], [1.78, 7.14, 0.3], [10.05, 4.7, 2.52], [7.94, 6.65, 4.58], [8.48, 7.9, 10.26], [0.72, 9.14, 7.97], [1.11, 6.4, 5.27], [2.93, 6.63, 8.12], [7.87, 3.33, 0.11], [4.47, 2.3, 2.04], [6.05, 10.42, 3.25]]}}, "density": {"method": "The volume that VASP's r²SCAN+rVV10 gave after the learned potential's quench.", "known_error": "It was 4% from the measured density (root mean square) in 45 oxide glasses and dense films.", "g_per_cm3": 5.95}, "thermal_conductivity": {"method": "Calculated by the harmonic theory of Allen and Feldman, in r²SCAN+rVV10 without spin, by our plane-wave PAW DFT code. That relaxed the cell's atoms again at its volume, to 0.003 eV/Å, and found its force constants by perturbation theory, at 500 eV and Γ. They were interpolated to 4×4×4 wavevectors, with the long-ranged forces of the Born charges. A mode's diffusivity sums its couplings to the others by the heat flux, and we gave that sum's delta function a Gaussian's standard deviation of 1.1 meV, which is four spacings of the lower half of the modes. The modes have Bose–Einstein statistics, and the structure is frozen at every temperature. Anharmonicity, the long free paths of sound waves, any electrons' heat and a film's interfaces are left out.", "known_error": "It usually reads low, and it failed its check on films. For about 55 bulk oxide glasses at room temperature, it gave a median 0.8 of the measured value, and 0.65 to 1.1 for eight in ten. About a quarter of those were measured as diffusivities, which we multiplied by our own heat capacities. For 19 oxide and nitride films the median was 0.8 too, but that range was 0.5 to 1.6, and it predicted the changes between one laboratory's films no better than assuming none. In–Zn and In–Ga–Zn oxides read 0.45 to 0.75, and no oxide of Hf or Zr could be checked. Other temperatures are nearly unchecked, and the cold values can be much lower still, as Si₃N₄'s was at 100 K.", "at_300_k_w_per_m_k": 0.83, "along_x_y_and_z_at_300_k_w_per_m_k": [0.82, 0.827, 0.844], "by_temperature_w_per_m_k": {"100 K": 0.386, "150 K": 0.557, "200 K": 0.682, "250 K": 0.769, "300 K": 0.83, "400 K": 0.905, "500 K": 0.946, "600 K": 0.971}}, "dielectric_response": {"method": "Perturbation theory in r²SCAN+rVV10 by our DFT code, on a shifted 2×2×2 mesh, with the ions' part from the harmonic modes at Γ. One soft mode can dominate that part in a cell.", "known_error": "These weren't themselves checked against measurements. In 356 oxide cells both constants were a median 2% above those of a method in VASP, whose static constant erred by about 25% against measured oxides. That one was 1.6 to 1.8 times too high for five of nine films with much La or Zr, and only 0.4 to 0.6 of the four highest measured constants, those of Nb₂O₅, SrTa₂O₆, LaLuO₃ and a bismuth borate.", "electronic_dielectric_constant": 5.02, "static_dielectric_constant": 29.7, "mean_born_charges_e": {"Bi": 4.33, "O": -2.63, "Ti": 4.82, "Zr": 5.3}}, "run_times": ["r²SCAN+rVV10 relaxation, perturbation theory with a field and Allen–Feldman sums in our DFT code (98 atoms): 637 s on 16 vCPUs (AMD EPYC)."]}